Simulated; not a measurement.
{"formula": "CsPO2F2", "space_group": "Pnma", "property": "band gap", "method": {"name": "HSE06, without phonons or spin–orbit coupling, but for the values that name the coupling", "program": "dft"}, "notes": ["Coordinates of k are in the reciprocal axes of the conventional cell."], "values": {"band_gap_eV": 7.25, "gap_type": "indirect, but nearly direct", "valence_top_at": "zone-boundary point k = (0.5, 0, 0.5)", "conduction_bottom_at": "Γ", "least_direct_gap_eV": 7.28, "least_direct_gap_at": "Γ", "band_gap_with_spin_orbit_eV": 7.25}, "structure": {"cell": {"a": 8.315, "b": 6.882, "c": 8.019}, "sites": [["Cs", "4c", 0.1328, 0.25, 0.1432], ["P", "4c", 0.1197, 0.25, 0.6814], ["O", "8d", 0.1188, 0.0619, 0.7699], ["F", "4c", 0.2643, 0.25, 0.5535], ["F", "4c", 0.4811, 0.25, 0.9528]], "relaxed_in": "r²SCAN", "starting_structure": "a measured one from the Crystallography Open Database"}, "ground_state": {"method": "r²SCAN", "program": "dft", "energy_above_hull_meV_per_atom": 0, "band_gap_eV": 6.16, "magnetic_order": "none"}, "notes_on_the_results": {"notes": ["Spin–orbit coupling doesn't change the gap in r²SCAN on this structure, and so is taken not to change HSE06's."], "on_the_method": {"known_error": "In our tests on 19 crystals other than halides to which it gave over 6 eV, HSE06 missed the measured gap, mostly an edge of absorption, by 0.65 eV on average, and was usually too narrow."}}, "run_times": {"this_property": ["HSE06 single point with band energies (24 atoms, 3×3×3 k-mesh, bands at 8 k-points): 47 s on 16 vCPUs (AMD EPYC).", "r²SCAN+SOC single point with band energies (24 atoms, 24 k-points, with a search for the band edges over many further k-points): 24 s on 16 vCPUs (AMD EPYC).", "Together these used 19 vCPU-minutes.", "Of these, the runs added for a study of the band edges with spin–orbit coupling (methods run: r²SCAN+SOC) used 6.4 vCPU-minutes.", "A calculation may also rest on runs that weren't added for it."]}}